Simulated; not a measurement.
{"formula": "HfMo2", "space_group": "Fd-3m", "property": "relaxed structure and ground state", "method": {"name": "revPBE", "program": "dft", "in_general": "The crystal is relaxed with density functional theory in a plane-wave PAW code, using revPBE, a GGA functional, with spin. DFT starts from a learned potential's guess (PET-MAD or PET-OMat) where that lies near the starting structure, and from the starting structure too where the guess goes far. A few collinear magnetic orders are tried wherever a moment survives, and the relaxation keeps the starting symmetry unless such an order lowers it. All this is at 0 K, for perfectly ordered crystals, without zero-point energy, spin–orbit coupling, a Hubbard U or long-range dispersion forces."}, "values": {"volume_Å3_per_atom": 18.33, "density_g_per_cm3": 11.18, "formation_energy_eV_per_atom": -0.167, "band_gap_eV": 0.0, "magnetic_order": "none"}, "structure": {"origin_choice": 2, "cell": {"a": 7.605}, "sites": [["Hf", "8a", 0.125, 0.125, 0.125], ["Mo", "16d", 0.5, 0.5, 0.5]], "relaxed_in": "revPBE", "starting_structure": "a measured one from the Crystallography Open Database", "before_relaxation": {"space_group": "Fd-3m", "origin_choice": 2, "cell": {"a": 7.545}, "sites": [["Hf", "8a", 0.125, 0.125, 0.125], ["Mo", "16d", 0.5, 0.5, 0.5]]}}, "measured": ["Measured at an unlisted temperature: a = 7.545 Å (Rapp, Journal of the Less-Common Metals 21, 27, 1970; COD 1522747). The relaxed volume is 2.4% larger."], "notes_on_the_results": {"notes": ["Relaxed HfMo₂: space group Fd-3m, 6 atoms in the primitive cell, 18.33 Å³ per atom, 11.18 g/cm³", "Neighbours: Hf has 12 Mo at 3.15 Å and 4 Hf at 3.29 Å. Mo has 6 Mo at 2.69 Å and 6 Hf at 3.15 Å [icosahedron].", "Formation energy: −0.167 eV per atom, from hcp Hf (space group P6_3/mmc) and bcc Mo (space group Im-3m).", "Magnetism: no moments. No lower state came from starting with parallel spins.", "Band gap (revPBE): none, so it is a metal. The density of states at the Fermi level, averaged over about 0.1 eV, is 0.52 per eV per atom."]}, "run_times": {"this_calculation": ["revPBE single point, 5 runs (6 atoms): from 5 s (7×7×7 k-mesh, light settings) to 8 s (9×9×9 k-mesh) on 4 vCPUs, summing to 35 s.", "revPBE relaxation (6 atoms, 7×7×7 k-mesh, 5 steps): 9 s on 4 vCPUs (AMD EPYC).", "revPBE single point with band energies (6 atoms, 432 k-points, bands at 72 k-points): 8 s on 4 vCPUs (AMD EPYC).", "Together these used 3.5 vCPU-minutes."]}}